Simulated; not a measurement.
{"formula": "LaCu2SiP", "space_group": "I4mm", "property": "orbital make-up of the electronic states", "method": {"name": "r²SCAN, with Löwdin's projections of the states", "program": "our DFT code", "known_error": "In our tests on 61 crystals, our DFT code and VASP agreed within 0.05 eV on a centre and 1 point on a share nine times in ten, but another choice of orbitals often changes a share by 10 to 60% of itself, and typically moves a centre by 0.1 eV, or by 0.3 for an early metal's d and 0.7 for a metal's p."}, "notes": ["Our DFT code projects the states on free atoms' orbitals, made orthogonal by Löwdin's method, and our own script averages over energy, so counts and shares are approximate.", "A shell's centre is the mean energy of the middle 80% of its filled states, over all its element's atoms, and its marks are the means around their 10% and 90% points. Its count includes its share of the bonds, so a formally empty shell has one too.", "Energies are from the Fermi level, and states are counted down to −12 eV, or −17 for La 5d, Si 3p and P 3p. A shell may have gaps between its marks, so its centre is a mean and needn't be a level. Weight in a distant band can pull a mark far out, and the centre too.", "Densities of states are of both spins, and are converged to about 5%, except beside narrow peaks and in dips. Those at the Fermi level are averaged over about 0.1 eV, so beside a steep edge they take in its tail.", "The rest of the states lies in shells that aren't named, such as most elements' outer s, or in no orbital, as between the atoms. Most metals' empty p shells aren't projected on, so their neighbours' counts and shares take in part of that weight.", "The d shell of La is wide enough to take in part of the neighbours' states, so its weight in the filled states and at the Fermi level can be too high.", "The f shell of La is empty in the free atom, so its count is mixed in from other states, and its weight in the filled states and at the Fermi level depends much on the projection."], "structure": {"cell": {"a": 4.158, "c": 9.684}, "sites": [["La", "2a", 0, 0, 0], ["Cu", "4b", 0, 0.5, 0.2502], ["Si", "2a", 0, 0, 0.3696], ["P", "2a", 0, 0, 0.6116]], "relaxed_in": "r²SCAN", "starting_structure": "a calculated one from the Open Quantum Materials Database"}, "values": {"filled_shells": {"La 5d": {"electrons_per_atom": 2.3, "centre_eV": -3.61, "lower_mark_eV": null, "upper_mark_eV": -0.9}, "La 4f": {"electrons_per_atom": 0.2, "centre_eV": -2.27, "lower_mark_eV": -5.8, "upper_mark_eV": -0.3}, "Cu 3d": {"electrons_per_atom": 9.7, "centre_eV": -3.93, "lower_mark_eV": -5.0, "upper_mark_eV": -2.6}, "Si 3p": {"electrons_per_atom": 3.1, "centre_eV": -3.78, "lower_mark_eV": -7.0, "upper_mark_eV": -1.0}, "P 3p": {"electrons_per_atom": 3.8, "centre_eV": -4.49, "lower_mark_eV": -7.1, "upper_mark_eV": -1.8}}, "states_at_the_fermi_level_per_eV_per_atom": 0.2, "mean_states_per_eV_per_atom_in_ranges_from_the_fermi_level": {"−1.5 to 0 eV": 0.27, "−0.3 to 0 eV": 0.2, "0 to 0.3 eV": 0.21, "0 to 1.5 eV": 0.41}, "shares_at_the_fermi_level_percent": {"La 5d": 30, "Si 3p": 21, "Cu 3d": 13, "P 3p": 12, "La 4f": 9, "the rest": 16}, "states_at_the_fermi_level_per_eV_per_atom_of_its_element": {"La 5d": 0.3, "La 4f": 0.094, "Cu 3d": 0.064, "Si 3p": 0.21, "P 3p": 0.12}}, "ground_state": {"method": "r²SCAN", "program": "our DFT code", "energy_above_hull_meV_per_atom": 62, "magnetic_order": "none"}, "notes_on_the_results": {"notes": ["Part of La 5d lies far down, among the s bands, which pull its lower mark down to −9.3 eV, so that isn't given as a value.", "Within 1.5 eV of the Fermi level the density of states, per eV and atom and averaged over about 0.1 eV, is highest (0.77) at the upper end of that range. Within 1.5 eV of the Fermi level it is lowest (0.17) at −0.40 eV."]}, "run_times": {"this_property": ["Our DFT code, r²SCAN single point with density of states (5 atoms, 9×9×9 k-mesh, 17×17×17 k-mesh for the density of states): 62 s on 4 vCPUs (AMD EPYC)."]}}